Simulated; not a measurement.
{"formula": "CaIrAlSi2", "space_group": "I-4m2", "property": "plasma frequency and Fermi velocity", "method": {"name": "r²SCAN", "program": "The DFT code and BoltzTraP2 26.3.1", "known_error": "In our tests on 28 metals, its plasma frequencies missed the measured ones by 13% in the median and were mostly too high, most of all in the magnets Fe and FeSn, at 1.7 and 2.6 times the measured."}, "notes": ["BoltzTraP2 interpolated the bands from 264 irreducible k-points. The sums over the Fermi surface are at 300 K, without spin–orbit coupling. The plasma frequency is Drude's, unscreened. All electrons are taken to have one mean free path λ, which isn't calculated. Correlations that make electrons heavier are left out."], "values": {"plasma_frequency_eV": 4.11, "rms_fermi_velocity_1e5_m_per_s": 6.62, "resistivity_times_mean_free_path_1e-16_ohm_m2": 20.0, "lowest_plasma_frequency_eV": 3.18, "highest_plasma_frequency_eV": 4.5, "resistivity_times_mean_free_path_along_best_axis_1e-16_ohm_m2": 16.9, "resistivity_times_mean_free_path_along_worst_axis_1e-16_ohm_m2": 31.7}, "structure": {"cell": {"a": 3.977, "c": 10.646}, "sites": [["Ca", "2a", 0, 0, 0], ["Ir", "2c", 0, 0.5, 0.25], ["Al", "2d", 0, 0.5, 0.75], ["Si", "4e", 0, 0, 0.3871]], "relaxed_in": "r²SCAN", "starting_structure": "a calculated one from the Alexandria database"}, "ground_state": {"method": "r²SCAN", "program": "dft", "energy_above_hull_meV_per_atom": 30, "magnetic_order": "none"}, "notes_on_the_results": {"notes": ["The plasma frequency is 4.50 eV in the ab plane and 3.18 along c, with a root mean square of 4.11. On their own k-mesh, these sums have 0.25 states per eV and atom at the Fermi level.", "The resistivity times λ is 16.9 × 10⁻¹⁶ Ω m² in the ab plane and 31.7 along c, with a harmonic mean of 20.0."]}, "run_times": {"this_property": ["r²SCAN single point with band energies, 3 runs (5 atoms, 512 k-points): from 12 s (bands at 89 k-points) to 21 s (bands at 264 k-points) on 4 vCPUs (AMD EPYC), summing to 53 s.", "BoltzTraP2, band interpolation and Boltzmann transport, 2 runs (5 atoms, 3 bands): 6 s (89 irreducible k-points) and 6 s (264 irreducible k-points) on 4 vCPUs (Intel Xeon).", "Together these used 4.3 vCPU-minutes."]}}